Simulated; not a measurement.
{"property": "hyperfine couplings of a paramagnetic defect, as ESR and ENDOR would see them", "host": "wurtzite AlN", "formula": "AlN", "defect": "Ca on a site of Al next to Si on a site of Al", "symbol": "Ca_Al–Si_Al", "charge": 1, "spin_S": "1/2", "method": "Every coupling is calculated by DFT, and not measured, in the plane-wave PAW program VASP 6.6.1 (a patched build), with the tensors as in Szász, Hornos, Marsman and Gali (Phys. Rev. B 88, 075202). Each is under its method's name: the screened hybrid HSE06; DD-PBE0, an unscreened hybrid with a share of 1/ε∞ = 0.236 of exact exchange (with ε∞ from r²SCAN in our DFT code); the meta-GGA r²SCAN; or the GGA PBEsol. With less exact exchange a trapped carrier tends to spread further. The cell has 160 sites, on r²SCAN's lattice from our DFT code, with the Γ point alone, a cutoff of 400 eV and the PAW files Al_GW, Ca_sv_GW, N and Si_GW. The starting structure and the spin came from an earlier search over sites, shapes and spins, in r²SCAN and HSE06 in our DFT code. HSE06 relaxed it at that spin, aiming at forces under 0.05 eV/Å. Each method was then made self-consistent at that one structure and spin, from HSE06's orbitals. To show the one k-point's error, which is probably smaller in the hybrids, PBEsol was also run on a 2×2×2 Monkhorst–Pack mesh. The contact term includes VASP's perturbative term for the core's polarisation at N, which VASP finds with a GGA's potential in every method. It leaves out the frozen core's polarisation at Al, Ca and Si. The calculation is scalar-relativistic, with no spin–orbit coupling, and so has no g shift and no orbital term. It has no vibrations either. Nuclear spins, moments and abundances are from EasySpin's table, after Stone (IAEA INDC(NDS)-0658 and 0650).", "lab_check": "For nuclei other than transition-metal guests' own, the method passed its check against 73 measured couplings of 45 centres: HSE06's median error in a coupling's size was 7%, with 65 within 30%. DD-PBE0's was 7%, r²SCAN's 10% and PBEsol's 19%. HSE06's median error in 16 measured quadrupole couplings' sizes was 8%, and 58 of 71 centres had the point group of their source's model. Signs weren't checked, and many of the measured values were read from abstracts or from others' tables. Another 8 measured centres have no finished calculation.", "known_error": "In tests in HSE06 on a few centres, the largest coupling of the atom with the most spin changed by up to 7% in a cell twice as large (5 centres, in SiC, AlN, Si₃N₄ and HfO₂), by up to 3% with a higher cutoff and finer grids (9 centres), and by under 1% when relaxed further (10). In the first two of those tests, weaker couplings changed by up to 11% and 6%. All of those were at the Γ point. For five more centres in smaller cells of InGaZnO₄, In₂O₃ and ZnO, three of them at a mean-value point, the higher cutoff and finer grids changed none by over 4%. In narrower gaps the spin reaches further, and the errors are larger: for Se⁺ in Si, in PBEsol, 512 sites on a mesh changed the nearest Si's coupling by about 20%, and a weaker one by over a factor of two. Each PAW file was tested on a few small radicals or free ions, against all-electron X2C in PySCF in the same functional, with the coupling's operator by our own code. Each isotope below has VASP's error in a for the worst test with s-like spin, and for the worst with pure p or d spin, whose a comes from polarisation alone, where there was such a test. Those errors are percentages of the all-electron HSE06 value, and a positive one lies on the side away from zero. With p or d spin, much of r²SCAN's and PBEsol's difference from HSE06 in a is this error in the core's treatment, so b and the atoms' spins compare the functionals more fairly. The field gradients weren't tested in that way. Quadrupole couplings of B, Zn, Ga, Ge and In may be somewhat off. Searching 61 defects again, with three times the random moves, found a lower state at 7 of their 183 stable charges (4%).", "definitions": "Couplings are for H = S·A·I, with the state's whole spin S, and include the sign of the isotope's magnetic moment. The isotropic part a is the contact term. The axial part b is half of the dipolar principal value of largest size, so an axial tensor has a + 2b along its axis and a − b across it. At g = 2, 28.0 MHz splits a line by 1 mT. Vzz is the electric field gradient's principal value of largest size, and η is |Vxx − Vyy|/|Vzz|. In the methods other than HSE06, b and Vzz are from the principal values whose axes lie nearest to HSE06's. An atom's spin is the net spin, in electrons, of all the space that is nearer to it than to any other atom, so a vacancy's is shared among its neighbours. The parts by angular momentum are those within its PAW sphere, which misses much of a diffuse orbital and can take in some of a neighbour's. Places are in Å from the defect's middle. They and the axes are in the Cartesian frame of the primitive cell below. A small v is a vacancy.", "notes": ["The quadrupole coupling of Al may be somewhat too small, through its PAW file."], "structure_in_HSE06": {"in_words": "One Ca lies on a 4-fold site of Al, with 5 N at 2.17 to 2.88 Å. One Si lies on a 4-fold site of Al, with 4 N at 1.72 to 1.79 Å. Those two atoms are 3.24 Å apart.", "atoms_as_element_x_y_z_spin": ["Ca -0.83 -1.39 -0.05 0.05", "Si 0.83 1.39 0.05 0.00", "N -0.64 0.76 -0.58 0.01", "N 0.87 3.08 -0.49 0.00", "N 0.83 1.35 1.84 0.00", "N 2.28 0.50 -0.50 0.00", "N 1.02 -2.38 -0.61 0.02", "N -2.66 -2.47 -0.68 0.75", "N -0.74 -1.36 2.18 0.00"]}, "spin_on_all_atoms_by_element": {"HSE06": {"Al": -0.01, "Ca": 0.05, "N": 0.96, "Si": 0.0}, "DD-PBE0": {"Al": 0.0, "Ca": 0.05, "N": 0.96, "Si": 0.0}, "r²SCAN": {"Al": -0.01, "Ca": 0.05, "N": 0.96, "Si": 0.0}, "PBEsol": {"Al": 0.01, "Ca": 0.05, "N": 0.94, "Si": 0.0}, "PBEsol on the mesh": {"Al": 0.02, "Ca": 0.05, "N": 0.94, "Si": 0.0}}, "isotopes": {"⁴³Ca": {"I": "7/2", "γ/2π_MHz/T": -2.869, "Q_barn": -0.0408, "natural_abundance_percent": 0.135, "tests_on_radicals": {"with s-like spin": {"all_electron_a_in_HSE06_MHz": -299, "VASP's_error_percent": {"HSE06": 2, "r²SCAN": 3, "PBEsol": 3}}, "VASP's_error_in_b_in_HSE06_percent": -3}}, "²⁹Si": {"I": "1/2", "γ/2π_MHz/T": -8.465, "natural_abundance_percent": 4.6832, "tests_on_radicals": {"with s-like spin": {"all_electron_a_in_HSE06_MHz": -416, "VASP's_error_percent": {"HSE06": 1, "r²SCAN": -5, "PBEsol": 2}}, "with pure p spin": {"all_electron_a_in_HSE06_MHz": -145, "VASP's_error_percent": {"HSE06": 3, "r²SCAN": -15, "PBEsol": 8}}, "VASP's_error_in_b_in_HSE06_percent": -1}}, "¹⁴N": {"I": "1", "γ/2π_MHz/T": 3.078, "Q_barn": 0.02044, "natural_abundance_percent": 99.632, "tests_on_radicals": {"with s-like spin": {"all_electron_a_in_HSE06_MHz": 127, "VASP's_error_percent": {"HSE06": 2, "r²SCAN": 13, "PBEsol": 5}}, "with pure p spin": {"all_electron_a_in_HSE06_MHz": 26.2, "VASP's_error_percent": {"HSE06": 6, "r²SCAN": 67, "PBEsol": 22}}, "VASP's_error_in_b_in_HSE06_percent": 3}}, "²⁷Al": {"I": "5/2", "γ/2π_MHz/T": 11.103, "Q_barn": 0.1466, "natural_abundance_percent": 100.0, "tests_on_radicals": {"with s-like spin": {"all_electron_a_in_HSE06_MHz": 640, "VASP's_error_percent": {"HSE06": -1, "r²SCAN": -5, "PBEsol": 0}}, "with pure p spin": {"all_electron_a_in_HSE06_MHz": -118, "VASP's_error_percent": {"HSE06": 4, "r²SCAN": 11, "PBEsol": -4}}, "VASP's_error_in_b_in_HSE06_percent": 0}}}, "about_the_shells": "No symmetry was imposed on the runs. The approximate point group has those of the crystal's operations that keep the nearby atoms within 0.07 Å (0.2 Å in a flexible network, if its bonds match), and the main spins and their couplings within 15%, in HSE06 or on a mesh if one was run. Spins and tensors are averaged over it, since the supercell and its k-point often have less symmetry than the defect. Where they split like nuclei by more than that, the group found is too low. A shell is the nuclei of one element that lie about as far from the defect's middle and whose principal values match within about 5% of the largest, by symmetry or by chance. Its values are their mean, and its place, neighbours and axis are those of one of them. Only the defect's own atoms, those with the most spin and the most strongly coupled are given, and none that lies nearly as close to the defect's image in the next cell. The values are for one frozen structure, whose spin can be gathered on fewer atoms than ESR finds. A real centre that hops or tunnels between like distortions shows their average, and one on another of the host's sites may differ.", "approximate_point_group": "C1", "shells": [{"nucleus": "⁴³Ca", "count": 1, "role": "the defect's own", "place_Å": "-0.83 -1.39 -0.05", "from_the_nearest_atom_with_the_most_spin_Å": 2.22, "neighbours": "5 N at 2.17 to 2.88 Å", "spin_on_each_atom": {"HSE06": 0.048, "DD-PBE0": 0.048, "r²SCAN": 0.047, "PBEsol": 0.047, "PBEsol on the mesh": 0.047}, "spin_in_its_sphere_in_HSE06": {"s": 0.005, "p": 0.014, "d": 0.032}, "isotropic_a_MHz": {"PBEsol": 4.26, "PBEsol on the mesh": -0.4}, "axial_b_MHz": {"HSE06": -8.14, "DD-PBE0": -8.16, "r²SCAN": -8.23, "PBEsol": -8.26, "PBEsol on the mesh": -7.62}, "principal_values_in_HSE06_MHz": [-33.9, -9.57, -9.39], "axis_of_b_in_HSE06": "0.86 0.45 0.24", "quadrupole_coupling_eQVzz/h_MHz": {"HSE06": -3.15, "DD-PBE0": -3.16, "r²SCAN": -2.95, "PBEsol": -2.9, "PBEsol on the mesh": -2.52}, "η_in_HSE06": 0.25}, {"nucleus": "²⁹Si", "count": 1, "role": "the defect's own", "place_Å": "0.83 1.39 0.05", "from_the_nearest_atom_with_the_most_spin_Å": 5.26, "neighbours": "4 N at 1.72 to 1.79 Å", "spin_on_each_atom": {"HSE06": 0.0, "DD-PBE0": 0.0, "r²SCAN": 0.0, "PBEsol": 0.0, "PBEsol on the mesh": 0.0}, "isotropic_a_MHz": {"HSE06": 0.01, "DD-PBE0": -0.04, "r²SCAN": 0.08, "PBEsol": 0.09, "PBEsol on the mesh": 0.35}, "axial_b_MHz": {"HSE06": -0.11, "DD-PBE0": -0.11, "r²SCAN": -0.12, "PBEsol": -0.11, "PBEsol on the mesh": -0.1}, "principal_values_in_HSE06_MHz": [-0.21, 0.13, 0.11], "axis_of_b_in_HSE06": "0.60 0.79 0.14"}, {"nucleus": "¹⁴N", "count": 1, "role": "the one with the most spin in HSE06", "place_Å": "-2.66 -2.47 -0.68", "neighbours": "3 Al at 1.90 to 1.94 Å and 1 Ca at 2.22 Å", "spin_on_each_atom": {"HSE06": 0.753, "DD-PBE0": 0.75, "r²SCAN": 0.691, "PBEsol": 0.545, "PBEsol on the mesh": 0.548}, "spin_in_its_sphere_in_HSE06": {"s": 0.018, "p": 0.495}, "isotropic_a_MHz": {"HSE06": 23.8, "DD-PBE0": 23.2, "r²SCAN": 42.5, "PBEsol": 15.5, "PBEsol on the mesh": 15.5}, "core's_part_of_a_in_HSE06_MHz": -35.6, "axial_b_MHz": {"HSE06": 35.8, "DD-PBE0": 35.7, "r²SCAN": 33.6, "PBEsol": 25.7, "PBEsol on the mesh": 25.8}, "principal_values_in_HSE06_MHz": [95.3, -12.1, -12.0], "axis_of_b_in_HSE06": "0.83 0.47 0.31", "quadrupole_coupling_eQVzz/h_MHz": {"HSE06": 5.12, "DD-PBE0": 5.1, "r²SCAN": 4.58, "PBEsol": 3.31, "PBEsol on the mesh": 3.32}, "η_in_HSE06": 0.01}, {"nucleus": "²⁷Al", "count": 1, "place_Å": "-3.96 -1.33 0.09", "from_the_nearest_atom_with_the_most_spin_Å": 1.9, "neighbours": "4 N at 1.86 to 1.90 Å", "spin_on_each_atom": {"HSE06": -0.005, "DD-PBE0": -0.005, "r²SCAN": -0.006, "PBEsol": -0.002, "PBEsol on the mesh": -0.002}, "spin_in_its_sphere_in_HSE06": {"s": -0.003, "p": -0.006, "d": 0.003}, "isotropic_a_MHz": {"HSE06": -28.4, "DD-PBE0": -28.3, "r²SCAN": -26.7, "PBEsol": -19.9, "PBEsol on the mesh": -20.0}, "axial_b_MHz": {"HSE06": 0.86, "DD-PBE0": 0.86, "r²SCAN": 0.56, "PBEsol": 0.44, "PBEsol on the mesh": 0.45}, "principal_values_in_HSE06_MHz": [-29.7, -28.9, -26.7], "axis_of_b_in_HSE06": "0.69 -0.62 -0.39", "quadrupole_coupling_eQVzz/h_MHz": {"HSE06": 6.21, "DD-PBE0": 6.2, "r²SCAN": 5.49, "PBEsol": 4.82, "PBEsol on the mesh": 4.85}, "η_in_HSE06": 0.72}, {"nucleus": "²⁷Al", "count": 1, "place_Å": "-2.32 -4.18 0.09", "from_the_nearest_atom_with_the_most_spin_Å": 1.9, "neighbours": "4 N at 1.86 to 1.90 Å", "spin_on_each_atom": {"HSE06": -0.004, "DD-PBE0": -0.004, "r²SCAN": -0.006, "PBEsol": -0.001, "PBEsol on the mesh": -0.001}, "spin_in_its_sphere_in_HSE06": {"s": -0.003, "p": -0.006, "d": 0.003}, "isotropic_a_MHz": {"HSE06": -27.3, "DD-PBE0": -27.1, "r²SCAN": -25.9, "PBEsol": -19.4, "PBEsol on the mesh": -19.4}, "axial_b_MHz": {"HSE06": 0.81, "DD-PBE0": 0.81, "r²SCAN": 0.53, "PBEsol": 0.45, "PBEsol on the mesh": 0.45}, "principal_values_in_HSE06_MHz": [-28.5, -27.7, -25.6], "axis_of_b_in_HSE06": "-0.22 0.89 -0.40", "quadrupole_coupling_eQVzz/h_MHz": {"HSE06": 6.5, "DD-PBE0": 6.49, "r²SCAN": 5.78, "PBEsol": 5.12, "PBEsol on the mesh": 5.09}, "η_in_HSE06": 0.66}, {"nucleus": "²⁷Al", "count": 1, "place_Å": "-2.34 -2.29 -2.58", "from_the_nearest_atom_with_the_most_spin_Å": 1.94, "neighbours": "4 N at 1.86 to 1.94 Å", "spin_on_each_atom": {"HSE06": -0.001, "DD-PBE0": -0.001, "r²SCAN": -0.003, "PBEsol": 0.002, "PBEsol on the mesh": 0.001}, "spin_in_its_sphere_in_HSE06": {"s": -0.002, "p": -0.005, "d": 0.003}, "isotropic_a_MHz": {"HSE06": -21.6, "DD-PBE0": -21.4, "r²SCAN": -21.1, "PBEsol": -15.3, "PBEsol on the mesh": -15.2}, "axial_b_MHz": {"HSE06": 0.95, "DD-PBE0": 0.95, "r²SCAN": 0.72, "PBEsol": 0.66, "PBEsol on the mesh": 0.67}, "principal_values_in_HSE06_MHz": [-23.0, -22.1, -19.7], "axis_of_b_in_HSE06": "-0.36 -0.21 0.91", "quadrupole_coupling_eQVzz/h_MHz": {"HSE06": 9.24, "DD-PBE0": 9.23, "r²SCAN": 8.52, "PBEsol": 7.76, "PBEsol on the mesh": 7.76}, "η_in_HSE06": 0.33}, {"nucleus": "¹⁴N", "count": 1, "place_Å": "-5.43 -2.26 -0.55", "from_the_nearest_atom_with_the_most_spin_Å": 2.79, "neighbours": "4 Al at 1.86 to 1.91 Å", "spin_on_each_atom": {"HSE06": 0.06, "DD-PBE0": 0.061, "r²SCAN": 0.067, "PBEsol": 0.076, "PBEsol on the mesh": 0.073}, "spin_in_its_sphere_in_HSE06": {"s": 0.002, "p": 0.045}, "isotropic_a_MHz": {"HSE06": 3.78, "DD-PBE0": 3.66, "r²SCAN": 4.87, "PBEsol": 1.92, "PBEsol on the mesh": 2.11}, "core's_part_of_a_in_HSE06_MHz": -3.34, "axial_b_MHz": {"HSE06": 3.49, "DD-PBE0": 3.52, "r²SCAN": 3.87, "PBEsol": 4.07, "PBEsol on the mesh": 3.9}, "principal_values_in_HSE06_MHz": [10.8, 0.29, 0.28], "axis_of_b_in_HSE06": "1.00 -0.07 -0.05", "quadrupole_coupling_eQVzz/h_MHz": {"HSE06": -0.1, "DD-PBE0": -0.1, "r²SCAN": -0.12, "PBEsol": -0.14, "PBEsol on the mesh": -0.11}}, {"nucleus": "¹⁴N", "count": 1, "place_Å": "-3.88 -4.98 -0.54", "from_the_nearest_atom_with_the_most_spin_Å": 2.79, "neighbours": "4 Al at 1.86 to 1.90 Å", "spin_on_each_atom": {"HSE06": 0.055, "DD-PBE0": 0.055, "r²SCAN": 0.06, "PBEsol": 0.065, "PBEsol on the mesh": 0.064}, "spin_in_its_sphere_in_HSE06": {"s": 0.002, "p": 0.041}, "isotropic_a_MHz": {"HSE06": 3.66, "DD-PBE0": 3.56, "r²SCAN": 4.63, "PBEsol": 2.0, "PBEsol on the mesh": 2.12}, "core's_part_of_a_in_HSE06_MHz": -3.02, "axial_b_MHz": {"HSE06": 3.18, "DD-PBE0": 3.19, "r²SCAN": 3.47, "PBEsol": 3.48, "PBEsol on the mesh": 3.41}, "principal_values_in_HSE06_MHz": [10.0, 0.49, 0.47], "axis_of_b_in_HSE06": "0.44 0.90 -0.06", "quadrupole_coupling_eQVzz/h_MHz": {"HSE06": 0.1, "DD-PBE0": 0.1, "r²SCAN": 0.11, "PBEsol": 0.11, "PBEsol on the mesh": 0.11}, "η_in_HSE06": 0.79}], "agreement_between_methods": {"about": "Each is against HSE06. The overlap is 1 − Σ|s − s′|/Σ(|s| + |s′|) over all atoms, and is 1 where their spins are the same. The counts and the mean are over the shells above that have a principal value of 5 MHz or more in HSE06, and the mean is of the changes' sizes, in the principal value whose axis lies nearest to that of HSE06's largest. DD-PBE0 has nearly HSE06's share of exact exchange in this host, so their agreement is little test.", "DD-PBE0": {"overlap_of_the_atoms'_spins": 1.0, "shells_with_the_same_sign_of_a": "7 of 7", "same_strongest_shell": true, "mean_change_in_the_largest_principal_value_percent": 1}, "r²SCAN": {"overlap_of_the_atoms'_spins": 0.93, "shells_with_the_same_sign_of_a": "7 of 7", "same_strongest_shell": true, "mean_change_in_the_largest_principal_value_percent": 12}, "PBEsol": {"overlap_of_the_atoms'_spins": 0.8, "shells_with_the_same_sign_of_a": "6 of 7", "same_strongest_shell": true, "mean_change_in_the_largest_principal_value_percent": 29}}, "host_crystal": {"space_group": "P6_3mc", "primitive_cell_Å": ["3.1071 0.0000 0.0000", "-1.5536 2.6908 0.0000", "0.0000 0.0000 4.9789"], "supercell_matrix": [[-4, 0, 0], [1, -2, 2], [2, 5, 0]], "nearest_image_Å": 12.4}, "run_times": ["a rough start in PBEsol or PBEsol+U, an HSE06 relaxation, and the couplings in HSE06 and then in the three other methods, and in PBEsol on a mesh, in VASP (160 atoms): 3,756 s on 16 vCPUs (AMD EPYC)."]}